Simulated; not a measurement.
{"formula": "AgVO3", "space_group": "P2_1/m", "property": "lattice thermal conductivity", "of": {"temperature_K": 300}, "method": {"name": "the phonons' Boltzmann equation with three-phonon, four-phonon and isotope scattering, and wave-like tunnelling between branches, on forces from r²SCAN", "program": "The DFT code, phono3py 4.13 and FourPhonon 1.3, with our own scripts for the force constants", "known_error": "In our tests near 300 K, some in PBEsol, crystals that were too anharmonic for this method or had imaginary modes came out at 0.3 to 4 times the measured value."}, "notes": ["The crystal is taken as perfectly ordered, and any mixing of its elements on one kind of site, as in a solid solution, would usually lower the conductivity, and greatly if their masses differ widely.", "An element's sites are numbered in the order in which the structure lists them.", "Wavevectors q are in the reciprocal axes of the conventional cell.", "The remaining notes are on the crystal's structure and ground state.", "r²SCAN puts Cu's and Ag's filled d levels too high, so such a compound's gap is typically 0.8 to 1.5 eV too narrow, and can close."], "caution": "Some of these results are doubtful; see the notes after them.", "values": {"conductivity_W_per_m_K": null}, "structure": {"cell": {"a": 5.648, "b": 3.612, "c": 7.625, "beta": 107.59}, "sites": [["Ag", "2e", 0.1247, 0.25, 0.3479], ["V", "2e", 0.4479, 0.25, 0.8265], ["O", "2e", 0.1611, 0.25, 0.6776], ["O", "2e", 0.5315, 0.25, 0.0999], ["O", "2e", 0.6558, 0.25, 0.7124]], "relaxed_in": "r²SCAN", "starting_structure": "a calculated one from the Open Quantum Materials Database"}, "ground_state": {"method": "r²SCAN", "program": "dft", "energy_above_hull_meV_per_atom": 7, "magnetic_order": "none"}, "notes_on_the_results": {"notes": ["The conductivity isn't settled, since the calculation gives its phonons a mean width of 9.3% of their frequencies, which is too wide for the method, whose limit is 8%. That width may be the method's error, since the crystal has stiff bonds, with phonons up to 914 cm⁻¹, and where such bonds swing, as in a molecular ion, this method can overstate four-phonon scattering. Without four-phonon scattering, whose calculated rates are unsure once they are so high, the mean width would be 5.9%. The fitted force constants give no imaginary phonon.", "The solution itself came to 1.43 W/(m K), as a mean over directions. That and the figures below may be far off, and count as no values. In our tests, crystals that were too anharmonic mostly came out at 0.4 to 0.9 times their measured conductivities, but CuI at 4 times. The force constants were fitted to the forces in 142 randomly displaced supercells, with Born charges found by perturbation theory with r²SCAN.", "By direction, the solution came to 1.13 W/(m K) along a, 2.60 along b and 0.61 along c, and its principal values are 0.55, 1.13 and 2.60. The lowest lies along the normal to a and b.", "The heat capacity is 2.16 MJ/(m³ K). In displacements as large as classical thermal motion's, the cubic forces are 16% of the harmonic ones. The strongest bonds set that figure, which says little of a loosely held atom. Over all the modes, most of which carry little heat, the phonons' widths are on average 9.3% of their frequencies, and would be 5.9% without four-phonon scattering. Four-phonon collisions make 33% of the scattering of those that carry the heat.", "Half of the heat is carried by phonons below 118 cm⁻¹, and nine tenths below 617, in a spectrum that reaches 914 and whose widest gap runs from 424 to 471. Half is carried by free paths of over 1.5 nm, in modes that hold 8.6% of the heat capacity. Half is carried by phonons that are faster than 2.2 km/s, and half by those that live longer than 0.44 ps. These medians follow whichever modes still carry the heat, so more scattering can raise them. Those figures are of the mean over directions. In the worst one, half of the heat is carried by modes that hold 0.78% of the heat capacity, and the carriers' velocities have a median component that way of 1.1 km/s, and their lifetimes a median of 1.5 ps. In the best, those are 6.2%, 2.3 km/s and 0.38 ps.", "By frequency, in steps of 100 cm⁻¹ from zero, the shares of the heat are 47, 11, 7, 12, 3, 8 and 7%, with 5% above 700. By branch, counted from the lowest at each wavevector, the first 6 carry 12, 11, 10, 6, 4 and 3%, and the other 24 together 55%.", "These are the 8 modes with the largest shares of the heat on this mesh of 945 wavevectors, each with its number of equivalent wavevectors, its frequency, speed and lifetime, and their joint share: branch 1 at q = (1/9, 1/15, 0), ×4, 13 cm⁻¹, 1.9 km/s, 16 ps, 1.0%; branch 3 at q = (1/9, 0, 0), ×2, 31 cm⁻¹, 4.5 km/s, 4.2 ps, 0.9%; branch 4 at q = (0, 1/15, 0), ×2, 41 cm⁻¹, 5.5 km/s, 2.5 ps, 0.8%; branch 4 at q = (0, 1/15, 1/7), ×4, 43 cm⁻¹, 4.7 km/s, 1.9 ps, 0.8%; branch 25 at q = (1/9, 1/15, 0), ×4, 610 cm⁻¹, 18 km/s, 0.32 ps, 0.7%; branch 2 at q = (1/9, 1/15, 0), ×4, 26 cm⁻¹, 2.6 km/s, 5.3 ps, 0.7%; branch 1 at q = (0, 1/15, 0), ×2, 9 cm⁻¹, 1.9 km/s, 16 ps, 0.7%; branch 1 at q = (1/9, 0, 0), ×2, 9 cm⁻¹, 1.8 km/s, 16 ps, 0.6%. The modes nearest Γ also stand for the longer waves that the mesh misses, so their shares, and those of the lowest frequencies, depend on the mesh. The four-phonon rates are sampled at random, so the lifetime and share of a mode that is scattered mostly that way can be far off.", "It would be 51% higher without four-phonon scattering, the same with one isotope of each element, and 4% lower by relaxation times, which treat every collision as resisting the flow. Tunnelling between modes gives 28% of it, or 0.39 W/(m K), which is left out of the shares of the heat above. Our own correction for the longest sound waves, which phono3py's mesh samples poorly, gives 3% of the conductivity. In grains of 100 nm, whose walls scatter every phonon, it is 1.39 W/(m K), or 97% as much. That includes 0.39 W/(m K) of tunnelling, which was calculated again with the walls' scattering added to the modes' widths. Of the heat in those grains, tunnelling aside, half is carried below 125 cm⁻¹ and nine tenths below 619, and the lowest three branches carry 31%. With tunnelling, the conductivity within such a grain is 1.09 W/(m K) along a, 2.54 along b and 0.58 along c. Tunnelling isn't calculated again for the mean values without four-phonon scattering and with one isotope of each element, but is held at 0.39 W/(m K).", "By the fitted force constants, the lowest optical mode at Γ is 26 cm⁻¹, moving the atoms mostly along a, with 59% of its kinetic energy on Ag, 27% on O (13% on O3 and 10% on O1) and 14% on V; and the lowest mode of the waves that double the cell, at q = (0, 0, 1/2), is 16 cm⁻¹, moving the atoms mostly along a, with 57% of its kinetic energy on Ag, 22% on O and 21% on V. Under 40 cm⁻¹ the fit can be off by tens of cm⁻¹, and can hide a weak instability. A mode can be low because its atoms are heavy, so these shares needn't show which atom is held most loosely.", "At 300 K its phonons are strongly damped. Heat then also shifts their frequencies, which is left out, and can change the value by a third or more. The widths and the four-phonon share may be too high, and the conductivity too low, since the crystal has stiff bonds, with phonons up to 914 cm⁻¹, and where such bonds swing, as in a molecular ion, this method can overstate four-phonon scattering.", "In its harmonic spectrum, by frozen waves, a mode at Γ or on the zone's boundary is too soft, beside the calculation's noise, to be sure of its frequency or that it's real.", "The remaining notes are on the crystal's structure and ground state.", "The crystal lies 7 meV per atom above another structure of this formula, one from the Materials Project in space group Cm."]}, "run_times": {"this_property": ["Drawing of randomly displaced supercells: 2 s on 4 vCPUs (Intel Xeon).", "r²SCAN single point, 98 runs: from 6 s (50 atoms, 2×2×2 k-mesh) to 28 s (50 atoms, 10 k-points) on 16 vCPUs, summing to 18 min.", "r²SCAN single point, 48 runs: from 14 s (30 atoms, 12 k-points) to 35 s (40 atoms, 10 k-points) on 4 vCPUs, summing to 18 min.", "r²SCAN DFPT permittivity and Born charges with their ground state (10 atoms, 96 k-points, further k-points of its own for the field's response): 12 s on 16 vCPUs (AMD EPYC).", "phono3py and FourPhonon, phonon Boltzmann transport with three-phonon scattering and randomly sampled four-phonon processes, after a fit of force constants to given forces (10 atoms, 945 three-phonon q-points): 6.8 min on 16 vCPUs (AMD EPYC).", "Together these used 7.8 vCPU-hours."]}}